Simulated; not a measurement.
{"pair": "Ir–Tl", "atomic_numbers": [77, 81], "series": ["Short-range repulsion between Ir and another atom", "Short-range repulsion between Tl and another atom"], "about": "The energy of two neutral atoms as they're pushed together, over that of the separate atoms in the same method. It sets how an ion scatters and slows in plasma etching, sputtering and implantation. Each value is that of the lowest electronic state found with the nuclei at rest. A real collision can be too fast to stay in that state, and can eject electrons, and in a solid the neighbours change the last few eV.", "method": "All-electron calculations in PySCF, spin-unrestricted, with scalar relativity (spin-free X2C), Gaussian nuclei, density fitting and no spin–orbit coupling. The basis is Dyall's uncontracted all-electron triple-zeta one, to which we added even-tempered diffuse functions, and d and f functions in its gaps. It has no counterpoise correction. Of the functionals, r²SCAN is the main one, and only ωB97M-V has a term for dispersion.", "search": "At each distance r²SCAN searched the spins and the numbers of filled σ, π, δ and φ orbitals, in the like double-zeta basis, with real orbitals and the symmetry C2v. It moved one electron at a time, tried the neighbouring distances' configurations and orbitals, and tried opposite spins on the two atoms. The other methods ranked up to twelve of its configurations within 2 eV of its lowest, in that basis. Its own lowest few and each of theirs were then run in the triple-zeta basis, where each method gives its lowest. They all start from r²SCAN's orbitals, so they can miss a state that it puts higher or lacks, as where Hartree–Fock would part the two spins further, or slide into another of the same symmetry. No solution's stability was tested, so one may be a saddle point, and too high. For each free atom, up to eight within 2 eV were run in every method. A d-block atom was also run from every high-spin filling of its s and d orbitals, and of their hybrids. Under about 100 eV, Hartree–Fock then made a like search of its own for the pair, and gives the lower of its two results. MP2 and CCSD(T) weren't run on that search's states.", "correlated_methods": "CCSD(T) is unrestricted MP2 in the triple-zeta basis, plus the difference between CCSD(T) and MP2 in the double-zeta one, without its highest empty orbitals. For the pair it's the lowest over the configurations that are lowest in r²SCAN, ωB97M-V or MP2. A run with an amplitude over 0.6 has broken down, and isn't counted, for the pair or for an atom. CCSD(T) also needs the same Hartree–Fock determinant in both bases. So under 100 eV it isn't given where a jump in the difference between their MP2 correlation energies suggests otherwise, as at about 0.2% of points. MP2 and CCSD(T) correlate the outer 22 of the 158 electrons, and are given only at distances where a gap still lies between those and the rest. In MP2 tests of four heavy pairs that freeze shallow shells, that raised the repulsion by up to 4% at 20 to 110 eV, and by up to 16% at a few eV.", "formulas": "ZBL, Kr–C and Molière aren't calculations of this pair. They're the general screened Coulomb formulas that simulators of sputtering and implantation use, with the last two on Firsov's screening length, as in SDTrimSP's manual (Mutzke et al., report IPP 2019-02).", "numerical_checks": "A sample of 89 pairs was searched again, about twice as widely. Atoms with open d shells are the hardest to search, and there is one such atom in 39 of those pairs, and two in 14. Of the sample's 1845 distances, the second search was over 0.05 eV lower at 5 (at worst by 0.08 eV, for Mg–La at 2.2 Å, or 4% of its energy of 2.11 eV), and the first at 4 (at worst by 0.12 eV, for Br–Zr at 2 Å, or 7.1% of its energy of -1.67 eV). At 24 test geometries of 12 pairs, a much finer grid, exact integrals on the same density, and dropping fewer nearly dependent functions each moved r²SCAN's repulsion by at most 0.004 eV, and at most 0.7%.", "lab_check": "This sort of pair hasn't been checked against measurements, which we have only for pairs of noble gases. Pairs of noble gases missed our check against 26 curves of 14 pairs, which were fitted to the scattering of fast beams between 1954 and 1974, and mostly come from one review (Leonas, Sov. Phys. Usp. 15, 266 (1973)). At the middles of those curves, from 0.4 to 78 eV, r²SCAN's closest approach is off by a mean 5.4% (the mark was 5%, the signed mean is +3.7% and the worst 13%), CCSD(T)'s by 5.4% and the ZBL formula's by 9.7%. In its changes between pairs, of a mean 0.61 Å, r²SCAN is off by 21% (the mark was a third), with the right sign in 219 of the 222 over 0.1 Å.", "doubts": ["All the methods lack spin–orbit coupling, which is strong in Ir and Tl. In rough tests of six pairs with W, Pt, Pb or Bi (smeared r²SCAN without spin, in the double-zeta basis), it raised the repulsion by 8 to 48% at 2 to 5 eV, and moved it by up to 5% near 35 eV, and by at most 0.6% over 200 eV. So the last few eV are probably too low, and the free atom's spin needn't be the real one's.", "Some of these results are doubtful; see the notes after them."], "free_atoms_in_r²SCAN": {"Ir": {"spin": 3, "highest_filled_level_eV": -5.71}, "Tl": {"spin": 1, "highest_filled_level_eV": -2.89}}, "energies_eV": [{"distance_Å": 0.45, "r²SCAN": 8148.3, "LDA": 8127.3, "PBE0": 8143.4, "ωB97M-V": 8147.9, "Hartree–Fock": 8160.0, "MP2": 8153.1, "CCSD(T)": 8154.4, "ZBL": 9427.8, "Kr–C": 7650.8, "Molière": 9856.7}, {"distance_Å": 0.5, "r²SCAN": 5651.2, "LDA": 5634.0, "PBE0": 5645.6, "ωB97M-V": 5648.7, "Hartree–Fock": 5653.1, "ZBL": 6742.4, "Kr–C": 5378.1, "Molière": 7118.1}, {"distance_Å": 0.6, "r²SCAN": 2935.5, "LDA": 2923.1, "PBE0": 2932.0, "ωB97M-V": 2934.0, "Hartree–Fock": 2937.6, "ZBL": 3635.9, "Kr–C": 2804.0, "Molière": 3828.8}, {"distance_Å": 0.7, "r²SCAN": 1642.7, "LDA": 1633.1, "PBE0": 1640.4, "ωB97M-V": 1642.0, "Hartree–Fock": 1646.2, "ZBL": 2067.8, "Kr–C": 1540.6, "Molière": 2120.8}, {"distance_Å": 0.8, "r²SCAN": 959.3, "LDA": 951.8, "PBE0": 957.9, "ωB97M-V": 959.0, "Hartree–Fock": 963.3, "ZBL": 1224.3, "Kr–C": 877.8, "Molière": 1199.7}, {"distance_Å": 0.9, "r²SCAN": 579.5, "LDA": 573.5, "PBE0": 578.5, "ωB97M-V": 579.4, "Hartree–Fock": 583.4, "ZBL": 748.9, "Kr–C": 513.1, "Molière": 689.4}, {"distance_Å": 1.0, "r²SCAN": 361.4, "LDA": 356.2, "PBE0": 360.6, "ωB97M-V": 361.3, "Hartree–Fock": 365.3, "MP2": 362.5, "CCSD(T)": 363.3, "ZBL": 471.1, "Kr–C": 305.5, "Molière": 401.2}, {"distance_Å": 1.1, "r²SCAN": 231.0, "LDA": 226.3, "PBE0": 230.5, "ωB97M-V": 231.0, "Hartree–Fock": 235.5, "MP2": 231.8, "CCSD(T)": 232.7, "ZBL": 303.7, "Kr–C": 184.4, "Molière": 235.8}, {"distance_Å": 1.2, "r²SCAN": 149.3, "LDA": 145.1, "PBE0": 149.0, "ωB97M-V": 149.6, "Hartree–Fock": 154.5, "MP2": 150.0, "CCSD(T)": 150.8, "ZBL": 200.2, "Kr–C": 112.5, "Molière": 139.7}, {"distance_Å": 1.3, "r²SCAN": 96.51, "LDA": 92.79, "PBE0": 96.53, "ωB97M-V": 97.1, "Hartree–Fock": 102.2, "MP2": 96.26, "CCSD(T)": 97.78, "ZBL": 134.7, "Kr–C": 69.17, "Molière": 83.4}, {"distance_Å": 1.4, "r²SCAN": 62.13, "LDA": 58.88, "PBE0": 62.34, "ωB97M-V": 62.91, "Hartree–Fock": 68.01, "MP2": 61.57, "CCSD(T)": 63.2, "ZBL": 92.23, "Kr–C": 42.82, "Molière": 50.07}, {"distance_Å": 1.5, "r²SCAN": 39.67, "LDA": 36.81, "PBE0": 39.97, "ωB97M-V": 40.51, "Hartree–Fock": 45.41, "MP2": 38.85, "CCSD(T)": 40.53, "ZBL": 64.18, "Kr–C": 26.66, "Molière": 30.21}, {"distance_Å": 1.6, "r²SCAN": 24.99, "LDA": 22.43, "PBE0": 25.32, "ωB97M-V": 25.8, "Hartree–Fock": 30.35, "MP2": 23.88, "CCSD(T)": 25.62, "ZBL": 45.3, "Kr–C": 16.68, "Molière": 18.31}, {"distance_Å": 1.8, "r²SCAN": 9.03, "LDA": 7.073, "PBE0": 9.367, "ωB97M-V": 9.751, "Hartree–Fock": 13.02, "MP2": 7.944, "CCSD(T)": 9.431, "ZBL": 23.38, "Kr–C": 6.605, "Molière": 6.804}, {"distance_Å": 2.0, "r²SCAN": 1.608, "LDA": 0.076, "PBE0": 1.905, "ωB97M-V": 2.221, "Hartree–Fock": 5.174, "MP2": 1.161, "CCSD(T)": 1.999, "ZBL": 12.52, "Kr–C": 2.648, "Molière": 2.56}, {"distance_Å": 2.2, "r²SCAN": -1.272, "LDA": -2.62, "PBE0": -0.999, "ωB97M-V": -0.747, "Hartree–Fock": 1.641, "MP2": -0.934, "CCSD(T)": -0.735, "ZBL": 6.892, "Kr–C": 1.073, "Molière": 0.973}, {"distance_Å": 2.4, "r²SCAN": -2.503, "LDA": -3.464, "PBE0": -2.228, "ωB97M-V": -1.929, "Hartree–Fock": -0.008, "MP2": -2.19, "CCSD(T)": -2.118, "ZBL": 3.868, "Kr–C": 0.438, "Molière": 0.373}], "closest_approach": {"about": "The turning point of a head-on collision with that energy in the centre-of-mass frame, by interpolating each method's energies.", "values": [{"energy_eV": 1, "distance_Å": {"r²SCAN": 2.03, "LDA": 1.959, "PBE0": 2.046, "ωB97M-V": 2.062, "Hartree–Fock": 2.243, "MP2": 2.01, "CCSD(T)": 2.055, "ZBL": 2.887, "Kr–C": 2.216, "Molière": 2.194}, "formulas'_errors_in_%_of_r²SCAN's_distance": {"ZBL": 42.2, "Kr–C": 9.1, "Molière": 8.1}, "of_the_methods_but_Hartree–Fock": {"spread_in_%_of_r²SCAN's_distance": 5.0, "against_ZBL": "all stop the atoms closer together"}}, {"energy_eV": 3, "distance_Å": {"r²SCAN": 1.945, "LDA": 1.894, "PBE0": 1.956, "ωB97M-V": 1.968, "Hartree–Fock": 2.112, "MP2": 1.92, "CCSD(T)": 1.958, "ZBL": 2.49, "Kr–C": 1.973, "Molière": 1.967}, "formulas'_errors_in_%_of_r²SCAN's_distance": {"ZBL": 28.0, "Kr–C": 1.4, "Molière": 1.1}, "of_the_methods_but_Hartree–Fock": {"spread_in_%_of_r²SCAN's_distance": 3.8, "against_ZBL": "all stop the atoms closer together"}}, {"energy_eV": 10, "distance_Å": {"r²SCAN": 1.782, "LDA": 1.747, "PBE0": 1.788, "ωB97M-V": 1.795, "Hartree–Fock": 1.86, "MP2": 1.762, "CCSD(T)": 1.79, "ZBL": 2.074, "Kr–C": 1.71, "Molière": 1.722}, "formulas'_errors_in_%_of_r²SCAN's_distance": {"ZBL": 16.4, "Kr–C": -4.0, "Molière": -3.4}, "of_the_methods_but_Hartree–Fock": {"spread_in_%_of_r²SCAN's_distance": 2.7, "against_ZBL": "all stop the atoms closer together"}}, {"energy_eV": 30, "distance_Å": {"r²SCAN": 1.561, "LDA": 1.542, "PBE0": 1.563, "ωB97M-V": 1.567, "Hartree–Fock": 1.603, "MP2": 1.554, "CCSD(T)": 1.566, "ZBL": 1.723, "Kr–C": 1.475, "Molière": 1.501}, "formulas'_errors_in_%_of_r²SCAN's_distance": {"ZBL": 10.4, "Kr–C": -5.5, "Molière": -3.8}, "of_the_methods_but_Hartree–Fock": {"spread_in_%_of_r²SCAN's_distance": 1.6, "against_ZBL": "all stop the atoms closer together"}}, {"energy_eV": 100, "distance_Å": {"r²SCAN": 1.292, "LDA": 1.283, "PBE0": 1.292, "ωB97M-V": 1.293, "Hartree–Fock": 1.305, "MP2": 1.291, "CCSD(T)": 1.295, "ZBL": 1.378, "Kr–C": 1.224, "Molière": 1.265}, "formulas'_errors_in_%_of_r²SCAN's_distance": {"ZBL": 6.7, "Kr–C": -5.3, "Molière": -2.1}, "of_the_methods_but_Hartree–Fock": {"spread_in_%_of_r²SCAN's_distance": 0.9, "against_ZBL": "all stop the atoms closer together"}}, {"energy_eV": 300, "distance_Å": {"r²SCAN": 1.041, "LDA": 1.037, "PBE0": 1.041, "ωB97M-V": 1.041, "Hartree–Fock": 1.044, "MP2": 1.042, "CCSD(T)": 1.043, "ZBL": 1.103, "Kr–C": 1.004, "Molière": 1.054}, "formulas'_errors_in_%_of_r²SCAN's_distance": {"ZBL": 5.9, "Kr–C": -3.6, "Molière": 1.3}, "of_the_methods_but_Hartree–Fock": {"spread_in_%_of_r²SCAN's_distance": 0.5, "against_ZBL": "all stop the atoms closer together"}}, {"energy_eV": 1000, "distance_Å": {"r²SCAN": 0.792, "LDA": 0.791, "PBE0": 0.792, "ωB97M-V": 0.792, "Hartree–Fock": 0.793, "ZBL": 0.84, "Kr–C": 0.776, "Molière": 0.833}, "formulas'_errors_in_%_of_r²SCAN's_distance": {"ZBL": 6.1, "Kr–C": -2.0, "Molière": 5.1}, "of_the_methods_but_Hartree–Fock": {"spread_in_%_of_r²SCAN's_distance": 0.2, "against_ZBL": "all stop the atoms closer together"}}, {"energy_eV": 3000, "distance_Å": {"r²SCAN": 0.596, "LDA": 0.596, "PBE0": 0.596, "ωB97M-V": 0.596, "Hartree–Fock": 0.597, "ZBL": 0.633, "Kr–C": 0.589, "Molière": 0.641}, "formulas'_errors_in_%_of_r²SCAN's_distance": {"ZBL": 6.2, "Kr–C": -1.2, "Molière": 7.4}, "of_the_methods_but_Hartree–Fock": {"spread_in_%_of_r²SCAN's_distance": 0.1, "against_ZBL": "all stop the atoms closer together"}}]}, "momentum_transfer_cross_section": {"about": "The classical scattering integral of 1 − cos θ over the impact area, at that energy in the centre-of-mass frame, by our own quadrature. A calculated curve counts only where it's positive, so the pair's attraction is left out. The nuclear stopping is the energy that the moving atom loses to one at rest, integrated over the impact area, and so is that area times half its loss in a head-on collision. It's for the elements' mean masses, and leaves out electronic stopping.", "values": [{"energy_eV": 100, "area_Å²": {"r²SCAN": 5.94, "LDA": 5.85, "PBE0": 5.94, "ωB97M-V": 5.96, "Hartree–Fock": 6.1, "MP2": 5.92, "CCSD(T)": 5.97, "ZBL": 6.8, "Kr–C": 5.25, "Molière": 5.54}, "formulas'_errors_in_%_of_r²SCAN's_area": {"ZBL": 14.5, "Kr–C": -11.6, "Molière": -6.7}, "nuclear_stopping": {"Ir on Tl": {"energy_in_the_laboratory_eV": 194, "eV_Å²": {"r²SCAN": 576.0, "ZBL": 659.0}}, "Tl on Ir": {"energy_in_the_laboratory_eV": 206, "eV_Å²": {"r²SCAN": 612.0, "ZBL": 701.0}}}}, {"energy_eV": 300, "area_Å²": {"r²SCAN": 3.96, "LDA": 3.93, "PBE0": 3.96, "ωB97M-V": 3.96, "Hartree–Fock": 3.99, "MP2": 3.97, "CCSD(T)": 3.98, "ZBL": 4.41, "Kr–C": 3.61, "Molière": 3.93}, "formulas'_errors_in_%_of_r²SCAN's_area": {"ZBL": 11.4, "Kr–C": -9.0, "Molière": -0.9}, "nuclear_stopping": {"Ir on Tl": {"energy_in_the_laboratory_eV": 582, "eV_Å²": {"r²SCAN": 1150.0, "ZBL": 1280.0}}, "Tl on Ir": {"energy_in_the_laboratory_eV": 619, "eV_Å²": {"r²SCAN": 1230.0, "ZBL": 1360.0}}}}, {"energy_eV": 1000, "area_Å²": {"r²SCAN": 2.34, "LDA": 2.33, "PBE0": 2.34, "ωB97M-V": 2.34, "Hartree–Fock": 2.34, "ZBL": 2.62, "Kr–C": 2.22, "Molière": 2.52}, "formulas'_errors_in_%_of_r²SCAN's_area": {"ZBL": 11.9, "Kr–C": -5.0, "Molière": 7.7}, "nuclear_stopping": {"Ir on Tl": {"energy_in_the_laboratory_eV": 1940, "eV_Å²": {"r²SCAN": 2270.0, "ZBL": 2540.0}}, "Tl on Ir": {"energy_in_the_laboratory_eV": 2063, "eV_Å²": {"r²SCAN": 2410.0, "ZBL": 2700.0}}}}, {"energy_eV": 3000, "area_Å²": {"r²SCAN": 1.36, "LDA": 1.36, "PBE0": 1.36, "ωB97M-V": 1.36, "Hartree–Fock": 1.36, "ZBL": 1.53, "Kr–C": 1.32, "Molière": 1.55}, "formulas'_errors_in_%_of_r²SCAN's_area": {"ZBL": 12.5, "Kr–C": -2.9, "Molière": 13.9}, "nuclear_stopping": {"Ir on Tl": {"energy_in_the_laboratory_eV": 5821, "eV_Å²": {"r²SCAN": 3960.0, "ZBL": 4460.0}}, "Tl on Ir": {"energy_in_the_laboratory_eV": 6190, "eV_Å²": {"r²SCAN": 4210.0, "ZBL": 4740.0}}}}]}, "electronic_states": {"about": "In r²SCAN. The screening is the energy as a share of the bare nuclei's repulsion. The spin is the excess of electrons with one spin over those with the other, or 2S. Where S² is well over S(S + 1), the determinant mixes several spin states, and its spin needn't be the true ground state's. Other methods' spins are given where their lowest configuration's differs. A dipole is positive if the second atom's end is. The next configuration's energy is over the lowest's, and is given only where one that was run lies within 1 eV. It has to differ in its numbers of σ, π, δ or φ electrons, or of doubly filled orbitals.", "values": [{"distance_Å": 0.45, "screening": 0.0408, "electrons": "52 σ, 64 π, 32 δ, 10 φ", "spin": 0, "S²": 1.86, "highest_filled_level_eV": -3.49, "dipole_D": 0.35, "spin_in_other_methods": {"ωB97M-V": 2, "Hartree–Fock": 2, "MP2": 2, "CCSD(T)": 2}, "starts_tried": 16}, {"distance_Å": 0.5, "screening": 0.0315, "electrons": "54 σ, 64 π, 32 δ, 8 φ", "spin": 0, "S²": 0.0, "highest_filled_level_eV": -3.89, "dipole_D": 1.12, "next_configuration_eV": 0.02, "starts_tried": 15}, {"distance_Å": 0.6, "screening": 0.0196, "electrons": "54 σ, 64 π, 32 δ, 8 φ", "spin": 0, "S²": 0.0, "highest_filled_level_eV": -5.44, "dipole_D": 1.23, "starts_tried": 7}, {"distance_Å": 0.7, "screening": 0.0128, "electrons": "54 σ, 64 π, 32 δ, 8 φ", "spin": 0, "S²": 0.0, "highest_filled_level_eV": -5.91, "dipole_D": 1.34, "starts_tried": 5}, {"distance_Å": 0.8, "screening": 0.00855, "electrons": "54 σ, 64 π, 32 δ, 8 φ", "spin": 0, "S²": 0.0, "highest_filled_level_eV": -6.06, "dipole_D": 1.2, "starts_tried": 5}, {"distance_Å": 0.9, "screening": 0.00581, "electrons": "54 σ, 64 π, 32 δ, 8 φ", "spin": 0, "S²": 0.0, "highest_filled_level_eV": -6.33, "dipole_D": 0.67, "starts_tried": 7}, {"distance_Å": 1.0, "screening": 0.00402, "electrons": "54 σ, 64 π, 32 δ, 8 φ", "spin": 0, "S²": 0.0, "highest_filled_level_eV": -6.66, "dipole_D": -0.42, "starts_tried": 10}, {"distance_Å": 1.1, "screening": 0.00283, "electrons": "54 σ, 64 π, 32 δ, 8 φ", "spin": 0, "S²": 0.0, "highest_filled_level_eV": -6.27, "dipole_D": -1.72, "starts_tried": 11}, {"distance_Å": 1.2, "screening": 0.00199, "electrons": "54 σ, 64 π, 32 δ, 8 φ", "spin": 0, "S²": 0.19, "highest_filled_level_eV": -5.84, "dipole_D": -1.53, "starts_tried": 11}, {"distance_Å": 1.3, "screening": 0.0014, "electrons": "54 σ, 64 π, 32 δ, 8 φ", "spin": 0, "S²": 0.0, "highest_filled_level_eV": -5.6, "dipole_D": -1.02, "starts_tried": 11}, {"distance_Å": 1.4, "screening": 0.000969, "electrons": "54 σ, 64 π, 32 δ, 8 φ", "spin": 0, "S²": 0.0, "highest_filled_level_eV": -5.33, "dipole_D": -0.31, "starts_tried": 13}, {"distance_Å": 1.5, "screening": 0.000663, "electrons": "54 σ, 64 π, 32 δ, 8 φ", "spin": 0, "S²": 0.0, "highest_filled_level_eV": -5.13, "dipole_D": 0.34, "starts_tried": 14}, {"distance_Å": 1.6, "screening": 0.000445, "electrons": "54 σ, 64 π, 32 δ, 8 φ", "spin": 0, "S²": 0.0, "highest_filled_level_eV": -4.94, "dipole_D": 0.95, "starts_tried": 14}, {"distance_Å": 1.8, "screening": 0.000181, "electrons": "55 σ, 64 π, 31 δ, 8 φ", "spin": 2, "S²": 2.02, "highest_filled_level_eV": -4.87, "dipole_D": 0.95, "spin_in_other_methods": {"ωB97M-V": 0, "MP2": 0, "CCSD(T)": 0}, "next_configuration_eV": 0.2, "starts_tried": 19}, {"distance_Å": 2.0, "screening": 3.58e-05, "electrons": "55 σ, 64 π, 31 δ, 8 φ", "spin": 2, "S²": 2.02, "highest_filled_level_eV": -4.8, "dipole_D": 1.36, "next_configuration_eV": 0.55, "starts_tried": 18}, {"distance_Å": 2.2, "screening": -3.11e-05, "electrons": "55 σ, 64 π, 31 δ, 8 φ", "spin": 2, "S²": 2.02, "highest_filled_level_eV": -4.7, "dipole_D": 2.06, "spin_in_other_methods": {"MP2": 0}, "next_configuration_eV": 0.4, "starts_tried": 18}, {"distance_Å": 2.4, "screening": -6.69e-05, "electrons": "55 σ, 64 π, 31 δ, 8 φ", "spin": 2, "S²": 2.02, "highest_filled_level_eV": -4.87, "dipole_D": 1.1, "next_configuration_eV": 0.33, "starts_tried": 22}]}, "convergence_with_the_basis": [{"distance_Å": 0.6, "r²SCAN_eV": {"double_zeta": 2974.8, "triple_zeta": 2935.5, "quadruple_zeta": 2927.4}, "triple_over_quadruple_in_%": 0.3}, {"distance_Å": 1.0, "r²SCAN_eV": {"double_zeta": 369.3, "triple_zeta": 361.4, "quadruple_zeta": 358.0}, "triple_over_quadruple_in_%": 1.0}, {"distance_Å": 1.6, "r²SCAN_eV": {"double_zeta": 25.79, "triple_zeta": 24.99, "quadruple_zeta": 24.84}, "triple_over_quadruple_in_%": 0.6}, {"distance_Å": 2.0, "r²SCAN_eV": {"double_zeta": 1.703, "triple_zeta": 1.608, "quadruple_zeta": 1.578}, "triple_over_quadruple_in_%": 1.9}], "against_VASP": {"about": "How close VASP's PAW files can come. These are other runs than those above: r²SCAN without spin and with Fermi smearing of 0.3 eV, for the pair and its atoms, so that both codes treat spin and occupations alike. The values are free energies. VASP had its PBE-made files, a cubic box of 11 Å and the stated cutoff. Its error is against PySCF with all electrons, and includes those of its frozen cores, its overlapping spheres, its cutoff and its box, and that of PySCF's basis. The box's reached 3.5% in tests with Cs, at 3 eV. VASP's error is given as a percentage only where the all-electron repulsion is over 3 eV. A null is a run that didn't converge or finish, as VASP's may not where its spheres overlap far.", "values": [{"distance_Å": 1.2, "all_electrons_eV": 148.8, "VASP_eV": {"Ir and Tl at 400 eV": 12.03, "Ir and Tl_d at 400 eV": 77.47, "Ir_sv_GW and Tl_sv_GW at 900 eV": 166.8}, "error_in_%": {"Ir and Tl at 400 eV": -91.9, "Ir and Tl_d at 400 eV": -47.9, "Ir_sv_GW and Tl_sv_GW at 900 eV": 12.1}}, {"distance_Å": 1.3, "all_electrons_eV": 96.09, "VASP_eV": {"Ir and Tl at 400 eV": 8.617, "Ir and Tl_d at 400 eV": 54.84, "Ir_sv_GW and Tl_sv_GW at 900 eV": 104.9}, "error_in_%": {"Ir and Tl at 400 eV": -91.0, "Ir and Tl_d at 400 eV": -42.9, "Ir_sv_GW and Tl_sv_GW at 900 eV": 9.2}}, {"distance_Å": 1.4, "all_electrons_eV": 61.74, "VASP_eV": {"Ir and Tl at 400 eV": 6.616, "Ir and Tl_d at 400 eV": 38.97, "Ir_sv_GW and Tl_sv_GW at 900 eV": 65.63}, "error_in_%": {"Ir and Tl at 400 eV": -89.3, "Ir and Tl_d at 400 eV": -36.9, "Ir_sv_GW and Tl_sv_GW at 900 eV": 6.3}}, {"distance_Å": 1.5, "all_electrons_eV": 39.28, "VASP_eV": {"Ir and Tl at 400 eV": 5.237, "Ir and Tl_d at 400 eV": 27.4, "Ir_sv_GW and Tl_sv_GW at 900 eV": 40.83}, "error_in_%": {"Ir and Tl at 400 eV": -86.7, "Ir and Tl_d at 400 eV": -30.3, "Ir_sv_GW and Tl_sv_GW at 900 eV": 3.9}}, {"distance_Å": 1.6, "all_electrons_eV": 24.55, "VASP_eV": {"Ir and Tl at 400 eV": 4.022, "Ir and Tl_d at 400 eV": 18.71, "Ir_sv_GW and Tl_sv_GW at 900 eV": 25.14}, "error_in_%": {"Ir and Tl at 400 eV": -83.6, "Ir and Tl_d at 400 eV": -23.8, "Ir_sv_GW and Tl_sv_GW at 900 eV": 2.4}}, {"distance_Å": 1.8, "all_electrons_eV": 8.338, "VASP_eV": {"Ir and Tl at 400 eV": 1.549, "Ir and Tl_d at 400 eV": 7.227, "Ir_sv_GW and Tl_sv_GW at 900 eV": 8.431}, "error_in_%": {"Ir and Tl at 400 eV": -81.4, "Ir and Tl_d at 400 eV": -13.3, "Ir_sv_GW and Tl_sv_GW at 900 eV": 1.1}}, {"distance_Å": 2.0, "all_electrons_eV": 1.222, "VASP_eV": {"Ir and Tl at 400 eV": -0.631, "Ir and Tl_d at 400 eV": 1.144, "Ir_sv_GW and Tl_sv_GW at 900 eV": 1.235}}, {"distance_Å": 2.2, "all_electrons_eV": -1.701, "VASP_eV": {"Ir and Tl at 400 eV": -2.074, "Ir and Tl_d at 400 eV": -1.663, "Ir_sv_GW and Tl_sv_GW at 900 eV": -1.699}}, {"distance_Å": 2.4, "all_electrons_eV": -2.745, "VASP_eV": {"Ir and Tl at 400 eV": -2.792, "Ir and Tl_d at 400 eV": -2.722, "Ir_sv_GW and Tl_sv_GW at 900 eV": -2.743}}]}, "notes_on_the_results": {"doubts": ["At 1.8, 2.2 Å a coupled-cluster amplitude is over 0.25, so one determinant describes the pair poorly, and MP2 and CCSD(T) are less sure there."]}, "run_times": ["a free atom's levels in PySCF, in r²SCAN and then Hartree–Fock, to choose its frozen core, 2 runs (1 atoms): 9 to 10 s each on 16 vCPUs (AMD EPYC).", "all-electron runs of a free atom in PySCF: a search of its configurations in r²SCAN, and then LDA, PBE0, ωB97M-V, Hartree–Fock, MP2 and CCSD(T), 2 runs (1 atoms): 54 to 340 s each on 16 vCPUs (AMD EPYC).", "all-electron runs of the pair at each distance in PySCF: a search of its configurations in r²SCAN, and then LDA, PBE0, ωB97M-V, Hartree–Fock, MP2 and CCSD(T) (2 atoms): 20,949 s on 32 vCPUs (AMD EPYC).", "a search of the pair's configurations, in all-electron Hartree–Fock in PySCF (2 atoms): 17,111 s on 32 vCPUs (AMD EPYC).", "all-electron runs of a free atom in PySCF, from each high-spin filling of its s and d orbitals: r²SCAN, LDA, PBE0, ωB97M-V, Hartree–Fock, MP2 and CCSD(T) (1 atoms): 779 s on 16 vCPUs (AMD EPYC).", "all-electron r²SCAN single points without spin in PySCF, of the pair and its atoms (2 atoms): 544 s on 16 vCPUs (AMD EPYC)."]}